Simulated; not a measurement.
{"material": "amorphous SiO₂/largely crystalline HfO₂ with an oxide layer of 75% Ac and 25% Ce", "family": "dipole layers between amorphous silica and largely crystalline hafnia", "design": {"dopant": "Ac", "codopant": "Ce", "share": 25}, "added_cations_1e14_per_cm2": {"Ac": 5.44, "Ce": 1.81}, "method": "Learned potentials made this structure. NEP89 quenched the two films, and PET-MAD relaxed them, and then, with every mass set to 25 u, melted the middle of the stack at 5000 K, held it at 3200 K for 4.5 ps, cooled it to 1400 K in 9 ps and then to 100 K, and relaxed it. r²SCAN at 500 eV (PAW, Γ point, dipole correction) then relaxed it for up to 12 steps, towards 0.12 eV/Å. Atoms tagged 0 stayed where the potentials put them, and those tagged 2 moved as one body. The undoped stacks' and crystalline oxides' values were calculated beforehand in the DFT code, with the same PAW files. A threshold shift is the vacuum step of a blank, which is the same stack with a layer of HfO₂, less this stack's.", "check_against_measurements": "This method missed its check: for six elements, differences between mean shifts were 0.32 V off, where 0.25 was allowed and predicting no change gives 0.44. That supports a large change's direction, and not its size. The other quantities are unchecked. No measured shift was compared for Ac. No measured shift was compared for Ce.", "limits": "There is no silicon channel, gate metal or fixed charge, and the layer was put at the interface by hand. The potentials have no explicit long-range electrostatics. PET-MAD's energies favour large dipoles more than r²SCAN's do, so it probably exaggerates differences between layers. The slab's free faces can set its gap. The melt's height is fixed by an assumed volume for each oxide, which the added thickness mostly repeats.", "note": "This is one small glass. Its step scatters from glass to glass by 0.6 to 1.2 V, depending on the layer, so only the mean of many is a prediction. A state's shares are as the DFT code divides it among the atoms, and another division would give other shares.", "zero_of_the_shifts": "The blank only adds HfO₂ to HfO₂, which should shift nothing, yet its vacuum step lies 0.26 ± 0.05 V from that of the stack with no layer, for an unknown cause. So the zero of these shifts is unsure by about that much, and those from the blank were mostly more negative than the measured ones.", "threshold_shift_of_all_cells_V": {"mean": -0.518, "standard_error": 0.067, "cells": 126, "mean_from_the_stack_with_no_layer": -0.249}, "r2SCAN": {"vacuum_step_hafnia_less_silica_eV": -1.667, "slab_gap_eV": 2.151, "highest_filled_state_shares": {"O": 0.89, "Si": 0.01, "Hf": 0.01, "Ce": 0.07, "Ac": 0.02}, "lowest_empty_state_shares": {"O": 0.04, "Si": 0.0, "Hf": 0.0, "Ce": 0.96, "Ac": 0.0}, "threshold_shift_V": 0.059, "largest_force_left_eV_per_angstrom": 0.099, "dopants": {"Ac": {"effective_coordination_number": 5.74, "oxygen_bond_angstrom": 2.553, "share_of_its_oxygens_on_Si": 0.58, "share_of_its_oxygens_on_Hf": 0.42}, "Ce": {"effective_coordination_number": 5.68, "oxygen_bond_angstrom": 2.261, "share_of_its_oxygens_on_Si": 0.36, "share_of_its_oxygens_on_Hf": 0.55}}, "Si_O_Si_bridges": 41, "oxygens_on_one_Si": 14, "O_O_bonds": 0}, "structure_from_the_learned_potentials": {"cell_angstrom": [10.5, 10.5, 30.0], "elements": "O O O Si O Si O Si O O O Si Si O Si O Si O O Si O O O Si Si O O O Si Si O Si O Si O Si O Si O Si O O Si O Si O O O O Si O O O O O O O O O O Si O Si O Si O O O O O Si O Hf Hf O Hf O O O O O O Hf O Hf Hf O Hf O Hf O O O O O Hf Hf Hf O O Hf O Hf O O O O Hf Hf O O O Hf O O O Hf O O Hf O O O Hf O O O O O O Hf O Hf O O O Hf O O Hf O O Hf O O Ce Ac O O O O O O O Ac Ce Ac Ac O O O O Ac Ac O", "tags": "111010011010001111101001000000111001010101100100101101010011110010001110222112122122121111221112111212121121212122121122212221212111212212121221111111111111111111111", "positions_angstrom": [[2.566, 5.675, 10.086], [7.083, 1.39, 17.005], [4.922, 10.479, 9.994], [3.048, 6.274, 8.645], [5.574, 5.667, 10.063], [3.704, 4.766, 6.18], [3.866, 1.414, 7.69], [2.698, 1.194, 11.233], [8.977, 0.948, 12.507], [5.513, 8.206, 5.565], [8.49, 5.503, 12.693], [8.765, 9.824, 6.498], [5.03, 0.634, 8.507], [2.208, 0.648, 5.741], [1.266, 9.11, 11.836], [4.045, 1.821, 11.788], [5.622, 7.022, 9.231], [5.406, 4.475, 14.141], [8.221, 1.614, 10.11], [8.962, 6.721, 6.689], [2.514, 0.426, 9.764], [8.94, 5.704, 7.968], [10.147, 10.12, 5.653], [1.883, 6.115, 11.512], [7.987, 1.631, 8.484], [7.657, 6.452, 5.718], [0.04, 3.918, 9.126], [5.44, 9.821, 7.615], [5.764, 9.775, 6.008], [8.961, 4.293, 8.765], [2.691, 5.31, 12.666], [5.675, 9.457, 10.986], [0.153, 1.351, 9.408], [3.611, 1.467, 6.09], [2.461, 5.691, 5.577], [4.958, 8.446, 13.832], [8.666, 0.412, 7.687], [7.673, 1.24, 11.595], [1.766, 6.825, 7.823], [1.038, 10.471, 9.26], [6.324, 6.992, 7.762], [8.374, 4.725, 10.224], [8.418, 2.214, 16.579], [6.371, 1.542, 8.557], [6.106, 6.777, 6.157], [7.003, 10.2, 11.607], [8.414, 3.063, 7.835], [5.112, 5.533, 5.754], [0.494, 9.403, 10.389], [1.471, 6.856, 6.214], [6.308, 8.19, 10.18], [9.982, 3.302, 11.561], [4.819, 0.511, 5.413], [3.748, 7.647, 14.589], [8.879, 8.308, 7.094], [0.238, 5.836, 11.444], [3.632, 4.993, 7.8], [3.628, 3.132, 5.767], [6.337, 7.573, 13.928], [8.388, 3.812, 16.882], [9.324, 1.034, 14.075], [4.809, 8.906, 12.24], [1.202, 9.896, 6.16], [1.726, 8.403, 5.68], [9.395, 4.837, 11.547], [1.096, 9.805, 7.764], [4.09, 7.516, 8.843], [7.354, 10.024, 5.681], [6.692, 2.28, 12.304], [1.801, 2.565, 10.96], [0.357, 2.757, 10.261], [10.402, 6.494, 5.947], [4.127, 9.496, 24.153], [9.384, 9.491, 24.165], [5.274, 0.743, 24.587], [3.05, 9.726, 20.437], [1.645, 4.22, 20.947], [0.348, 2.491, 22.768], [10.147, 9.247, 20.01], [5.6, 5.995, 22.768], [5.27, 4.246, 24.582], [4.742, 6.347, 19.717], [4.123, 5.992, 24.152], [8.13, 2.491, 22.582], [5.756, 0.66, 18.68], [1.465, 0.743, 23.05], [6.823, 4.368, 20.941], [0.802, 7.858, 18.788], [1.97, 9.665, 18.769], [8.317, 5.853, 20.41], [0.351, 9.493, 22.77], [8.125, 5.995, 22.581], [1.63, 0.681, 20.94], [9.789, 6.585, 19.288], [5.18, 4.621, 17.017], [1.46, 7.742, 23.046], [5.598, 4.493, 18.91], [2.631, 2.441, 20.364], [7.301, 7.766, 20.785], [2.834, 0.748, 24.526], [1.656, 1.914, 15.61], [0.027, 7.737, 24.58], [6.007, 7.755, 18.879], [5.27, 7.743, 24.584], [1.904, 10.435, 16.071], [6.915, 0.697, 20.958], [8.088, 0.743, 24.544], [0.227, 0.427, 18.697], [4.124, 2.492, 24.155], [4.588, 9.155, 19.238], [2.873, 5.99, 22.563], [1.647, 7.706, 16.817], [1.461, 4.241, 23.048], [2.879, 9.504, 22.565], [3.854, 3.956, 19.748], [5.605, 9.496, 22.773], [7.893, 2.55, 20.503], [4.104, 1.032, 20.035], [2.83, 4.244, 24.521], [9.382, 2.489, 24.165], [0.345, 5.99, 22.765], [1.843, 6.009, 18.756], [8.085, 7.744, 24.538], [6.715, 4.244, 23.064], [0.027, 4.24, 24.583], [10.17, 9.28, 17.553], [2.877, 2.491, 22.564], [7.111, 9.569, 18.809], [2.831, 7.745, 24.516], [9.157, 1.099, 19.799], [8.28, 9.66, 20.47], [5.516, 7.628, 17.005], [9.379, 5.989, 24.164], [6.368, 2.591, 19.149], [8.084, 4.242, 24.538], [8.134, 9.501, 22.582], [2.898, 5.8, 20.382], [0.031, 0.74, 24.585], [9.212, 4.02, 20.107], [6.719, 0.744, 23.067], [2.092, 10.486, 12.202], [5.604, 2.493, 22.774], [6.714, 7.744, 23.065], [8.984, 10.077, 14.687], [9.112, 7.274, 15.081], [3.597, 9.12, 16.606], [0.152, 4.278, 18.126], [7.143, 5.933, 18.73], [1.448, 2.154, 18.752], [4.573, 0.541, 17.131], [2.11, 7.734, 11.621], [9.884, 1.649, 17.126], [2.05, 7.777, 20.71], [0.34, 1.545, 14.238], [8.456, 7.946, 12.799], [0.094, 8.737, 15.506], [3.278, 5.126, 15.097], [5.03, 4.061, 11.716], [3.345, 2.467, 14.846], [1.419, 3.821, 16.172], [0.238, 8.764, 13.033], [8.345, 2.086, 14.905], [5.569, 1.636, 14.809], [6.98, 5.747, 15.638], [4.998, 9.832, 14.705]]}, "structure_after_r2SCAN": {"cell_angstrom": [10.5, 10.5, 30.0], "elements": "O O O Si O Si O Si O O O Si Si O Si O Si O O Si O O O Si Si O O O Si Si O Si O Si O Si O Si O Si O O Si O Si O O O O Si O O O O O O O O O O Si O Si O Si O O O O O Si O Hf Hf O Hf O O O O O O Hf O Hf Hf O Hf O Hf O O O O O Hf Hf Hf O O Hf O Hf O O O O Hf Hf O O O Hf O O O Hf O O Hf O O O Hf O O O O O O Hf O Hf O O O Hf O O Hf O O Hf O O Ce Ac O O O O O O O Ac Ce Ac Ac O O O O Ac Ac O", "tags": "111010011010001111101001000000111001010101100100101101010011110010001110222112122122121111221112111212121121212122121122212221212111212212121221111111111111111111111", "positions_angstrom": [[2.525, 5.662, 10.06], [7.014, 1.4, 16.767], [4.885, 10.556, 9.99], [3.048, 6.274, 8.645], [5.605, 5.719, 10.081], [3.704, 4.766, 6.18], [3.866, 1.414, 7.69], [2.61, 1.079, 11.331], [8.894, 1.065, 12.424], [5.513, 8.206, 5.565], [8.457, 5.293, 12.732], [8.765, 9.824, 6.498], [5.03, 0.634, 8.507], [2.208, 0.648, 5.741], [1.056, 9.077, 11.746], [3.921, 1.573, 12.075], [5.626, 7.047, 9.224], [5.253, 4.329, 13.781], [8.274, 1.562, 10.067], [8.962, 6.721, 6.689], [2.485, 0.309, 9.851], [8.94, 5.704, 7.968], [10.147, 10.12, 5.653], [1.759, 6.124, 11.455], [7.987, 1.631, 8.484], [7.657, 6.452, 5.718], [0.04, 3.918, 9.126], [5.44, 9.821, 7.615], [5.764, 9.775, 6.008], [8.961, 4.293, 8.765], [2.545, 5.293, 12.578], [5.627, 9.485, 10.921], [0.214, 1.376, 9.364], [3.611, 1.467, 6.09], [2.461, 5.691, 5.577], [4.814, 8.388, 13.618], [8.666, 0.412, 7.687], [7.592, 1.27, 11.509], [1.766, 6.825, 7.823], [1.018, 10.456, 9.251], [6.324, 6.992, 7.762], [8.366, 4.672, 10.225], [8.298, 2.291, 16.378], [6.371, 1.542, 8.557], [6.106, 6.777, 6.157], [6.938, 10.214, 11.585], [8.414, 3.063, 7.835], [5.112, 5.533, 5.754], [0.343, 9.383, 10.285], [1.471, 6.856, 6.214], [6.332, 8.264, 10.092], [10.072, 3.265, 11.536], [4.819, 0.511, 5.413], [3.509, 7.696, 14.294], [8.879, 8.308, 7.094], [0.117, 5.85, 11.382], [3.632, 4.993, 7.8], [3.628, 3.132, 5.767], [6.145, 7.449, 13.658], [8.245, 3.861, 16.804], [9.275, 1.272, 13.966], [4.657, 8.866, 12.033], [1.202, 9.896, 6.16], [1.726, 8.403, 5.68], [9.375, 4.738, 11.545], [1.096, 9.805, 7.764], [4.09, 7.516, 8.843], [7.354, 10.024, 5.681], [6.538, 2.324, 12.037], [1.914, 2.554, 10.885], [0.432, 2.758, 10.226], [10.402, 6.494, 5.947], [4.021, 9.65, 23.728], [9.278, 9.645, 23.74], [5.168, 0.897, 24.162], [2.964, 9.882, 20.055], [1.542, 4.341, 20.508], [0.242, 2.645, 22.343], [10.074, 9.378, 19.734], [5.493, 6.149, 22.343], [5.164, 4.4, 24.157], [4.658, 6.463, 19.367], [4.017, 6.146, 23.727], [8.024, 2.645, 22.157], [5.676, 0.744, 18.324], [1.359, 0.897, 22.625], [6.684, 4.515, 20.533], [0.683, 7.988, 18.468], [1.923, 9.741, 18.386], [8.171, 6.014, 20.018], [0.245, 9.647, 22.345], [8.019, 6.148, 22.156], [1.47, 0.873, 20.48], [9.673, 6.71, 18.925], [5.181, 4.753, 16.616], [1.354, 7.896, 22.621], [5.523, 4.632, 18.499], [2.552, 2.582, 19.872], [7.18, 7.911, 20.436], [2.728, 0.902, 24.1], [1.485, 2.093, 15.63], [-0.079, 7.891, 24.155], [5.871, 7.884, 18.487], [5.164, 7.897, 24.158], [1.661, 10.5, 15.74], [6.804, 0.823, 20.538], [7.982, 0.897, 24.118], [0.162, 0.53, 18.393], [4.018, 2.646, 23.73], [4.629, 9.312, 19.178], [2.767, 6.143, 22.138], [1.395, 7.796, 16.47], [1.355, 4.395, 22.622], [2.773, 9.658, 22.14], [3.721, 4.108, 19.241], [5.499, 9.65, 22.348], [7.774, 2.691, 20.076], [3.989, 1.193, 19.688], [2.724, 4.398, 24.096], [9.276, 2.642, 23.74], [0.239, 6.144, 22.34], [1.774, 6.182, 18.374], [7.979, 7.898, 24.113], [6.609, 4.398, 22.639], [-0.079, 4.394, 24.157], [10.016, 9.416, 17.33], [2.771, 2.645, 22.139], [7.053, 9.627, 18.382], [2.725, 7.899, 24.09], [9.063, 1.237, 19.441], [8.176, 9.786, 20.046], [4.997, 7.858, 16.772], [9.273, 6.143, 23.739], [6.216, 2.72, 18.782], [7.978, 4.396, 24.113], [8.028, 9.655, 22.157], [2.819, 5.935, 19.974], [-0.075, 0.894, 24.16], [9.09, 4.179, 19.839], [6.613, 0.898, 22.642], [1.821, 10.441, 12.227], [5.498, 2.647, 22.349], [6.608, 7.898, 22.64], [8.935, 10.354, 14.659], [8.866, 7.349, 14.763], [3.362, 9.218, 16.203], [0.039, 4.447, 17.878], [7.032, 6.12, 18.345], [1.498, 2.219, 18.15], [4.428, 0.566, 16.865], [1.957, 7.739, 11.546], [9.799, 1.759, 16.852], [1.931, 7.906, 20.362], [0.266, 1.828, 14.11], [8.261, 7.841, 12.462], [-0.151, 8.835, 15.247], [3.208, 5.199, 15.013], [4.635, 4.016, 11.494], [3.207, 2.582, 14.931], [1.188, 4.069, 15.884], [-0.046, 8.726, 12.855], [8.224, 2.348, 14.7], [5.334, 1.669, 14.42], [7.138, 5.394, 14.995], [4.908, 9.783, 14.458]]}, "run_times": ["melt and quench of 2 cells with the learned potential PET-MAD, 64 runs (165 atoms): 2,107 to 7,137 s each on 4 vCPUs (AMD EPYC, Intel Xeon).", "r²SCAN relaxation, 128 runs (165 atoms): 450 to 18,720 s each on 16 vCPUs (AMD EPYC, Intel Xeon).", "HSE06 single point, 4 runs (165 atoms): 809 to 3,202 s each on 16 vCPUs (AMD EPYC, Intel Xeon)."]}